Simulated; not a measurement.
{"formula": "HfIrAl", "space_group": "Cmcm", "property": "Mössbauer parameters", "of": {"nucleus": "193Ir"}, "method": {"name": "r²SCAN", "program": "dft", "known_error": "These runs use's own PAW data, which differ from the ground state's."}, "notes": ["Spin–orbit coupling is left out, which can move the gradients at and beside Hf and Ir. In our tests it moved some heavy elements' by next to nothing, and Bi's in Bi₂Se₃ by over half."], "caution": "The crystal's structure or ground state is in some doubt; see the notes after the results.", "structure": {"cell": {"a": 4.173, "b": 9.372, "c": 5.214}, "sites": [["Hf", "4c", 0, 0.2899, 0.25], ["Ir", "4c", 0, 0.5957, 0.25], ["Al", "4a", 0, 0, 0]], "relaxed_in": "r²SCAN", "starting_structure": "a calculated one from the Alexandria database"}, "values": {"sites": {"Ir": {"isomer_shift_mm_per_s": 1.46, "quadrupole_splitting_mm_per_s": -1.78, "Vzz_1e21_V_per_m2": -10.9, "asymmetry": 0.63, "Vzz_axis": "along a"}}}, "ground_state": {"method": "r²SCAN", "program": "dft", "energy_above_hull_meV_per_atom": 15, "magnetic_order": "none"}, "notes_on_the_results": {"notes": ["The parameters are for atoms at rest. Velocities are for the γ ray of 73 keV. The splitting has the sign of eQVzz, for the ground level's tabulated quadrupole moment Q of +751 mb (Stone, IAEA, INDC(NDS)-0833, 2021).", "By Löwdin's projections in the DFT code, Ir's d orbitals hold 8.04 electrons, and dxy + dx²−y² − (dxz + dyz)/2 − dz² is +0.01, with z along the axis of Vzz. These counts move charge from anions to cations, so they compare only between sites with like neighbours, and to about 0.03 electron. A positive imbalance makes Vzz more positive, but uneven p orbitals, which aren't counted, often outweigh it.", "The isomer shift is against Ir metal, from the density at the nucleus by a straight line that is fitted to the measured shifts of 7 sites. So few sites make the known error itself unsure, and five of them are complex ions, which we calculated in salts of our own choice.", "The remaining notes are on the crystal's structure and ground state.", "The crystal lies 15 meV per atom above another structure of this formula, one from OQMD in space group Pnma."]}, "run_times": {"this_property": ["r²SCAN single point with electric field gradients (6 atoms, 3,960 k-points): 3.9 min on 4 vCPUs (Intel Xeon).", "r²SCAN single point with electric field gradients on a coarser k-mesh as a check (6 atoms, 1,764 k-points): 35 s on 4 vCPUs (Intel Xeon).", "r²SCAN single point (6 atoms, 960 k-points): 27 s on 4 vCPUs (AMD EPYC).", "Together these used 20 vCPU-minutes."]}}